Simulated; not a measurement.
{"formula": "HgNpSnBr6", "space_group": "P312", "property": "electric field gradients and quadrupole couplings", "method": {"name": "r²SCAN+rVV10", "program": "dft", "known_error": "These runs use the DFT code's usual PAW data, as the ground state did."}, "notes": ["The gradients are for atoms at rest. Vzz is the tensor's principal value of largest size. A coupling is the size of eQVzz/h, for the isotope's tabulated quadrupole moment Q (Stone, IAEA, INDC(NDS)-0833, 2021).", "Spin–orbit coupling is left out, which can move the gradients at and beside Hg, Np and Sn. In our tests it moved some heavy elements' by next to nothing, and Bi's in Bi₂Se₃ by over half.", "We haven't compared a gradient at Hg with measurement, so the known error doesn't cover it.", "The gradients are those of the magnetic state, whose order, uneven filling of the orbitals or slight distortion can give a site a gradient or an asymmetry that the structure's symmetry forbids. Where it makes a site's atoms differ, the largest is given. An NQR line leaves out the hyperfine field of that order, which would split it.", "The remaining notes are on the crystal's structure and ground state.", "A partly filled 5f shell has several states in r²SCAN, and a calculation can end in one that is up to 0.1 eV per atom above the lowest, with another gap and another ranking of the magnetic orders.", "The ground state's moments on neptunium are the spins alone, without the orbital moments that spin–orbit coupling brings. The real moments on neptunium, and their order, may be quite different, or they may vanish.", "r²SCAN puts the filled 5f levels of neptunium too high and the empty ones too low, so the real gap may be much wider than r²SCAN's, as it was by 1.5 to 2 eV in our tests of three dioxides.", "r²SCAN+rVV10 can choose the wrong magnetic order, or give one to a crystal that really has none."], "caution": "The crystal's structure or ground state is in some doubt; see the notes after the results.", "values": {"sites": {"Hg": {"Vzz_1e21_V_per_m2": -0.53, "asymmetry": 0.0, "Vzz_axis": "along c", "isotope": "201Hg", "quadrupole_coupling_size_MHz": 4.97, "highest_NQR_line_MHz": 2.48}, "Np": {"Vzz_1e21_V_per_m2": null}, "Sn": {"Vzz_1e21_V_per_m2": 0.084, "asymmetry": 0.0}, "Br": {"Vzz_1e21_V_per_m2": -12.4, "asymmetry": 0.62, "isotope": "79Br", "quadrupole_coupling_size_MHz": 92.6, "highest_NQR_line_MHz": 49.2}}}, "structure": {"cell": {"a": 7.531, "c": 7.118}, "sites": [["Hg", "1a", 0, 0, 0], ["Np", "1d", "1/3", "2/3", 0.5], ["Sn", "1f", "2/3", "1/3", 0.5], ["Br", "6l", 0.0182, 0.3822, 0.274]], "relaxed_in": "r²SCAN+rVV10", "starting_structure": "a calculated one from the Alexandria database"}, "ground_state": {"method": "r²SCAN+rVV10", "program": "dft", "energy_above_hull_meV_per_atom": 152, "magnetic_order": "ferromagnetic", "kind_of_order_is_decided_in_this_method": false}, "notes_on_the_results": {"notes": ["In 10²¹ V/m², Vzz comes out as +1.54 (asymmetry 0.00) at Np. That isn't given as a value, since the f shell may be partly filled, and this calculation can't be relied on for which of its orbitals are filled.", "The remaining notes are on the crystal's structure and ground state.", "The crystal's relaxation moved far from the starting structure.", "The crystal's strongest bonds, judged by their lengths, formed layers before its relaxation, and now form a three-dimensional network.", "The magnetic order is undecided, since the lowest states are too close to rank with confidence.", "The gap depends on the order: in r²SCAN+rVV10 and on the same k-points, another state, with opposed spins and no net moment, has a gap that is 0.10 eV wider."]}, "run_times": {"this_property": ["r²SCAN+rVV10 single point with electric field gradients (9 atoms, 150 k-points, spin-polarised): 2.1 min on 4 vCPUs (Intel Xeon)."]}}